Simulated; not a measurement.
{"formula": "PbPdF5", "space_group": "C2/c", "property": "band gap", "method": {"name": "HSE06, without phonons or spin–orbit coupling", "program": "dft", "known_error": "In our one test on a magnet of a 4d or 5d metal HSE06's gap was about 2 eV wider than the measured one, and in 44 magnetic insulators of 3d metals it missed by 0.7 eV on average."}, "notes": ["Spin–orbit coupling, which is left out, may narrow this gap.", "In our tests on 186 insulators with lead, it took 0.3 eV off the gap in the median, and up to 1.4.", "Excitations within a partly filled d shell can absorb light far below this gap.", "Coordinates of k are in the reciprocal axes of the conventional cell.", "The remaining notes are on the crystal's structure and ground state.", "r²SCAN can choose the wrong magnetic order, or give one to a crystal that really has none."], "caution": "The crystal's structure or ground state is in some doubt; see the notes after the results.", "structure": {"cell": {"a": 8.591, "b": 5.899, "c": 8.674, "beta": 111.57}, "sites": [["Pb", "4e", 0, 0.483, 0.25], ["Pd", "4a", 0, 0, 0], ["F", "4e", 0, 0.0625, 0.25], ["F", "8f", 0.1, 0.3039, 1.0328], ["F", "8f", 0.21, 0.1501, 0.624]], "relaxed_in": "r²SCAN", "starting_structure": "a calculated one from the Alexandria database"}, "values": {"band_gap_eV": 3.04, "gap_type": "indirect", "valence_top_at": "zone-boundary point k = (0.5, 0.5, −0.5)", "conduction_bottom_at": "zone-boundary point k = (1, 0, −0.5)", "least_direct_gap_eV": 3.09, "least_direct_gap_at": "zone-boundary point k = (0.5, 0.5, −0.5)", "band_gap_with_spin_orbit_eV": null, "sizes_of_the_largest_moments_within_atomic_spheres_μB": {"Pd": 0.58}}, "ground_state": {"method": "r²SCAN", "program": "dft", "energy_above_hull_meV_per_atom": 15, "band_gap_eV": 1.31, "band_gap_with_spin_orbit_eV": 1.28, "magnetic_order": "antiferromagnetic"}, "notes_on_the_results": {"notes": ["HSE06 with spin–orbit coupling isn't set up here for magnets. The change that the coupling makes in r²SCAN would leave a gap of 3.01 eV, but what it does to this partly filled shell there needn't hold in HSE06.", "The remaining notes are on the crystal's structure and ground state.", "The crystal's relaxation moved far from the starting structure."]}, "run_times": {"this_property": ["HSE06 single point with band energies (14 atoms, 48 k-points, bands at 4 k-points, spin-polarised): 59 s on 16 vCPUs (Intel Xeon)."]}}